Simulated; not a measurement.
{"formula": "LiAg2AuBr6", "space_group": "P1", "property": "electric field gradients and quadrupole couplings", "method": {"name": "r²SCAN+rVV10", "program": "dft", "known_error": "These runs use's own PAW data, which differ from the ground state's."}, "notes": ["The gradients are for atoms at rest. Vzz is the tensor's principal value of largest size. A coupling is the size of eQVzz/h, for the isotope's tabulated quadrupole moment Q (Stone, IAEA, INDC(NDS)-0833, 2021). A site's number counts its element's sites in the structure's order.", "Spin–orbit coupling is left out, which can move the gradients at and beside Au. In our tests it moved some heavy elements' by next to nothing, and Bi's in Bi₂Se₃ by over half.", "The remaining notes are on the crystal's structure and ground state.", "r²SCAN+rVV10 puts Cu's and Ag's filled d levels too high, so such a compound's gap is typically 1 to 2 eV too narrow, and can close."], "caution": "Some of these results are doubtful; see the notes after them.", "values": {"sites": {"Li": {"Vzz_1e21_V_per_m2": -0.141, "asymmetry": 0.13, "isotope": "7Li", "quadrupole_coupling_size_MHz": 0.136, "highest_NQR_line_MHz": 0.068}, "Ag1": {"Vzz_1e21_V_per_m2": 6.25, "asymmetry": 0.38}, "Ag2": {"Vzz_1e21_V_per_m2": 3.6, "asymmetry": 0.29}, "Au": {"Vzz_1e21_V_per_m2": -5.26, "asymmetry": 0.58, "Vzz_axis": "at 84° to its shortest bond (to Br)", "isotope": "197Au", "quadrupole_coupling_size_MHz": 69.5, "highest_NQR_line_MHz": 36.7}, "Br1": {"Vzz_1e21_V_per_m2": 46.2, "asymmetry": 0.39, "isotope": "79Br", "quadrupole_coupling_size_MHz": 345, "highest_NQR_line_MHz": 177}, "Br2": {"Vzz_1e21_V_per_m2": 56.1, "asymmetry": 0.24, "isotope": "79Br", "quadrupole_coupling_size_MHz": 419, "highest_NQR_line_MHz": 212}, "Br3": {"Vzz_1e21_V_per_m2": 19.4, "asymmetry": 0.89, "isotope": "79Br", "quadrupole_coupling_size_MHz": 145, "highest_NQR_line_MHz": 81.5}, "Br4": {"Vzz_1e21_V_per_m2": 13.3, "asymmetry": 0.34, "isotope": "79Br", "quadrupole_coupling_size_MHz": 98.9, "highest_NQR_line_MHz": 50.4}, "Br5": {"Vzz_1e21_V_per_m2": 53.9, "asymmetry": 0.35, "isotope": "79Br", "quadrupole_coupling_size_MHz": 402, "highest_NQR_line_MHz": 205}, "Br6": {"Vzz_1e21_V_per_m2": 44.8, "asymmetry": 0.28, "isotope": "79Br", "quadrupole_coupling_size_MHz": 334, "highest_NQR_line_MHz": 169}}}, "structure": {"cell": {"a": 6.795, "b": 7.189, "c": 6.898, "alpha": 87.8, "beta": 64.86, "gamma": 62.78}, "sites": [["Li", "1a", 0, 0, 0], ["Ag", "1a", 0.6133, 0.6225, 0.1804], ["Ag", "1a", 0.6065, 0.1509, 0.7393], ["Au", "1a", -0.0172, 0.5745, 0.5353], ["Br", "1a", 0.1329, 0.8101, 0.6047], ["Br", "1a", 0.1434, 0.3302, 0.7595], ["Br", "1a", 0.4246, 0.8821, 0.9493], ["Br", "1a", 0.5553, 0.2895, 1.1263], ["Br", "1a", 0.8305, 0.3522, 0.4488], ["Br", "1a", 0.8006, 0.8263, 0.3196]], "relaxed_in": "r²SCAN+rVV10", "starting_structure": "a calculated one from the Alexandria database"}, "ground_state": {"method": "r²SCAN+rVV10", "program": "dft", "energy_above_hull_meV_per_atom": 56, "magnetic_order": "none"}, "notes_on_the_results": {"notes": ["By Löwdin's projections in the DFT code, Au's d orbitals hold 9.42 electrons, and dxy + dx²−y² − (dxz + dyz)/2 − dz² is −0.44, with z along the axis of Vzz. These counts move charge from anions to cations, so they compare only between sites with like neighbours, and to about 0.03 electron. A positive imbalance makes Vzz more positive, but uneven p orbitals, which aren't counted, often outweigh it.", "The gradient at Au is less sure than the known error says. Those of linear gold(I) were 11 to 38% too small, and those of square-planar gold(III) up to 1.9 mm/s off, most of all where the measured one is near zero.", "Where the asymmetry is near 1, Vzz's sign and axis say little.", "The remaining notes are on the crystal's structure and ground state.", "The crystal's relaxation moved far from the starting structure."]}, "run_times": {"this_property": ["r²SCAN+rVV10 single point with electric field gradients (10 atoms, 150 k-points): 24 s on 4 vCPUs (Intel Xeon).", "r²SCAN+rVV10 single point (10 atoms, 150 k-points): 31 s on 16 vCPUs (Intel Xeon).", "Together these used 9.9 vCPU-minutes."]}}